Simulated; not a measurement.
{"formula": "ZrTa2Ru3", "space_group": "P4/mmm", "property": "Mössbauer parameters", "of": {"nucleus": "99Ru"}, "method": {"name": "r²SCAN", "program": "dft", "known_error": "In our tests its isomer shifts missed 11 measured ones by 0.06 mm/s on average, of a range of 1.9."}, "notes": ["The parameters are for atoms at rest. Velocities are for the γ ray of 89.4 keV. The coupling is eQVzz, for the excited level's tabulated quadrupole moment Q of +231 mb (Stone, IAEA, INDC(NDS)-0833, 2021). A site's number counts its element's sites in the structure's order.", "The hyperfine field rests on the calculated magnetic order, leaves out its orbital and dipolar parts, which can be as large, and isn't given as a value. In our tests on two oxides, with parallel spins, it was 0.9 and 2.9 times the measured one.", "The isomer shift is against Ru metal, from the density at the nucleus by a straight line that is fitted to the measured shifts of 11 sites. Four of those are complex ions, which we calculated in salts of our own choice. We haven't compared this nucleus's calculated couplings with measured ones.", "Spin–orbit coupling is left out, which can move the gradients at and beside Ta. In our tests it moved some heavy elements' by next to nothing, and Bi's in Bi₂Se₃ by over half.", "The gradients are those of the magnetic state, whose order, uneven filling of the orbitals or slight distortion can give a site a gradient or an asymmetry that the structure's symmetry forbids."], "caution": "The crystal's structure or ground state is in some doubt; see the notes after the results.", "structure": {"cell": {"a": 3.115, "c": 10.144}, "sites": [["Zr", "1a", 0, 0, 0], ["Ta", "2g", 0, 0, 0.3368], ["Ru", "1d", 0.5, 0.5, 0.5], ["Ru", "2h", 0.5, 0.5, 0.1914]], "relaxed_in": "r²SCAN", "starting_structure": "a calculated one from the Alexandria database"}, "values": {"sites": {"Ru1": {"isomer_shift_mm_per_s": -0.03, "quadrupole_coupling_mm_per_s": -0.18, "Vzz_1e21_V_per_m2": -2.37, "asymmetry": 0, "Vzz_axis": "along c", "contact_hyperfine_field_T": null}, "Ru2": {"isomer_shift_mm_per_s": 0.02, "quadrupole_coupling_mm_per_s": -0.05, "Vzz_1e21_V_per_m2": -0.59, "asymmetry": 0, "Vzz_axis": "along c", "contact_hyperfine_field_T": null}}, "mean_isomer_shift_mm_per_s": 0.0}, "ground_state": {"method": "r²SCAN", "program": "dft", "energy_above_hull_meV_per_atom": 46, "magnetic_order": "antiferromagnetic"}, "notes_on_the_results": {"notes": ["At Ru1, a coarser mesh of k-points changes the quadrupole coupling by 0.01 mm/s.", "At Ru1 the calculation gives a contact hyperfine field of zero.", "At Ru2, a coarser mesh of k-points changes the quadrupole coupling by 0.01 mm/s.", "At Ru2 the calculation gives a contact hyperfine field of size 2.8 T.", "By Löwdin's projections, Ru1's d orbitals hold 7.34 electrons, and dxy + dx²−y² − (dxz + dyz)/2 − dz² is −0.01, with z along the axis of Vzz; Ru2's d orbitals hold 7.36 electrons, and dxy + dx²−y² − (dxz + dyz)/2 − dz² is −0.10, with z along the axis of Vzz. These counts move charge from anions to cations, so they compare only between sites with like neighbours, and to about 0.03 electron. A positive imbalance makes Vzz more positive, but uneven p orbitals, which aren't counted, often outweigh it.", "The remaining notes are on the crystal's structure and ground state.", "Only some starts reach its moments, and DFT often gives such a metal moments that the real one lacks, so this one's may not be real."]}, "run_times": {"this_property": ["r²SCAN single point with electric field gradients, 2 runs (12 atoms, spin-polarised): 22 s (484 k-points) and 48 s (968 k-points) on 16 vCPUs (AMD EPYC).", "r²SCAN single point (12 atoms, 484 k-points, spin-polarised): 28 s on 16 vCPUs (AMD EPYC).", "Together these used 26 vCPU-minutes."]}}